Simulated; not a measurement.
{"material": "Mo₂N on InP(110)", "family": "metallic compounds on III–V and II–VI semiconductors", "design": {"semiconductor": "InP", "face": "(110)", "contact": "Mo2N"}, "name": "Mo₂N on InP(110)", "semiconductor": "InP", "semiconductor_face": "(110)", "contact": "Mo2N", "contact_structure": "relaxed from COD 1541975", "contact_space_group": "I4_1/amd", "spin": "none, so any magnetic order is left out", "terminating_element": null, "segregated_element": null, "method": "Periodic cells of alternating semiconductor and contact, each with two interfaces and its own orientation of the contact, which takes the strain. The learned potential PET-MAD chose each cell's endings and arrangement. Our DFT code then relaxed all but the semiconductor's middle in r²SCAN (PAW, 480 eV). A barrier joins r²SCAN's Fermi level to the bulk's HSE06 band edges through the electrostatic potential in that middle, with spin–orbit coupling in the valence edge. It and the interface energy are means of the cell's two interfaces. The interface energy is against the bulk semiconductor and the strained contact, whose strain energy is the learned potential's, at the chemical potentials given, which are in the middle of any range that is left free, and against the pure element for any added atoms. That with no reservoir has each cell at the potentials that favour it least, of those that the two crystals allow. A relaxation has settled once its forces are under 0.12 eV/Å and the next step promises under 0.03 eV, or once they are under 0.35 eV/Å and two steps have gained under 0.03 eV.", "check_against_measurements": {"summary": "This method failed its comparison with measurements on such contacts. Against 47 published barriers of cleanly laid contacts on III–V crystals, nearly all pure metals and two on an antimony-covered face, it was 0.30 eV off (root mean square), and 0.19 eV too low on average. The difference between two contacts on one crystal was 0.22 eV off, which is worse than the 0.17 eV of predicting none, though the difference between two semiconductors under one metal did beat that. These compounds, the ordered alloys and interface energies are unchecked. So these values are this method's, and aren't known to be a real contact's.", "properties": {}}, "notes": ["every interface is clean and at 0 K; the search lets the outer 3 to 4 Å of each crystal mix, which for a reactive metal can take up most or all of the contact, as that may be only 11 Å thick", "the search is short and can miss the lowest arrangement, and the barriers have no image lowering or band bending", "the k-mesh is shifted to leave out the zone's centre, so states at a band's very edge aren't sampled; a negative barrier means that the Fermi level lies in the band, and its size is rough", "VASP supplied the band edges' small steps from the k-mesh to the true extrema, and the spin–orbit shift"], "caution": "Some of these results are doubtful; see the notes after them.", "electron_barrier_eV": 0.28, "hole_barrier_eV": 1.06, "hse06_band_gap_eV": 1.34, "interface_energy_J_per_m2": 1.19, "interface_energy_with_no_reservoir_J_per_m2": 1.33, "values_are": "means over the cells", "cells_without_a_result": 0, "barrier_standard_error_eV": 0.31, "barrier_standard_error_is": "from these cells' scatter", "chemical_potentials_against_the_elements_eV": {"In": -0.38, "P": -0.38, "Mo": -0.24, "N": -0.48}, "cells": [{"contact_face": "(001)", "contact_strains_percent": [4.0, -1.9], "area_angstrom2": 73.9, "formula": "In38Mo64N32P39", "electron_barrier_eV": 0.59, "hole_barrier_eV": 0.75, "interface_energy_J_per_m2": 1.05, "rough_electron_barriers_at_the_semiconductors_upper_and_lower_faces_from_the_field_in_its_middle_eV": [0.37, 0.81], "k_mesh": [4, 2, 1], "largest_force_eV_per_angstrom": 0.103, "relaxation_settled": true, "thickest_mixed_layer_angstrom": 0.0, "contact_atoms": 96, "contact_atoms_over_3.6_angstrom_from_the_semiconductors": 64, "structure_from_the_learned_potential": {"lattice_angstrom": [[0.0, 5.904, 0.0], [-12.523, 0.0, 0.0], [-6.077, 1.298, 43.145]], "species": ["N", "N", "N", "N", "Mo", "Mo", "Mo", "Mo", "Mo", "Mo", "Mo", "Mo", "Mo", "Mo", "Mo", "Mo", "Mo", "Mo", "Mo", "N", "Mo", "N", "N", "N", "P", "P", "P", "In", "In", "P", "In", "In", "P", "P", "In", "P", "In", "P", "In", "P", "In", "In", "In", "In", "P", "P", "P", "In", "In", "In", "P", "P", "P", "In", "In", "In", "P", "P", "P", "In", "In", "In", "P", "P", "P", "In", "In", "In", "P", "P", "P", "In", "In", "In", "P", "P", "P", "In", "P", "P", "In", "In", "P", "P", "In", "In", "In", "P", "P", "In", "P", "P", "P", "In", "In", "In", "In", "In", "P", "P", "P", "N", "N", "N", "N", "Mo", "Mo", "Mo", "Mo", "Mo", "Mo", "Mo", "Mo", "Mo", "Mo", "Mo", "Mo", "Mo", "Mo", "Mo", "Mo", "N", "N", "N", "N", "N", "N", "N", "N", "Mo", "Mo", "Mo", "Mo", "Mo", "Mo", "Mo", "Mo", "Mo", "Mo", "Mo", "Mo", "Mo", "Mo", "Mo", "Mo", "N", "N", "N", "N", "N", "N", "N", "N", "Mo", "Mo", "Mo", "Mo", "Mo", "Mo", "Mo", "Mo", "Mo", "Mo", "Mo", "Mo", "Mo", "Mo", "Mo", "Mo", "N", "N", "N", "N"], "cartesian_positions_angstrom": [[-9.919, 0.678, -15.578], [-6.798, 3.641, -15.554], [-0.559, 3.654, -15.512], [-3.645, 0.676, -15.48], [-11.469, 5.135, -15.451], [-8.344, 2.164, -15.44], [-5.198, 5.101, -15.385], [-11.405, 2.22, -15.406], [-5.151, 2.228, -15.36], [-8.301, 5.152, -15.342], [-2.051, 2.15, -15.316], [-1.997, 5.219, -15.226], [-9.992, 3.593, -13.586], [-6.718, 0.766, -13.543], [-6.656, 3.565, -13.527], [-9.924, 0.82, -13.534], [-0.322, 3.531, -13.486], [-0.303, 0.827, -13.477], [-3.828, 0.787, -13.438], [-8.33, 2.242, -13.377], [-3.834, 3.489, -13.354], [-11.4, 5.135, -13.373], [-2.06, 2.166, -13.312], [-5.248, 5.111, -13.305], [-2.061, 5.112, -12.681], [-11.26, 2.187, -11.928], [-5.428, 2.104, -11.905], [-8.3, 5.324, -11.627], [-0.979, 0.757, -10.664], [-4.062, 4.609, -9.598], [-10.596, 3.053, -9.495], [-5.98, 2.968, -9.437], [-8.301, 4.216, -9.358], [-0.1, 4.607, -9.331], [-2.131, 2.998, -9.323], [-10.433, 1.518, -7.387], [-4.148, 5.823, -7.369], [-6.229, 1.452, -7.364], [-8.342, 5.9, -7.363], [-2.116, 1.484, -7.226], [-0.005, 0.07, -7.215], [-10.436, 2.952, -5.218], [-6.262, 2.952, -5.218], [-2.087, 2.952, -5.218], [0.0, 4.428, -5.218], [-8.349, 4.428, -5.218], [-4.174, 4.428, -5.218], [-8.349, 0.0, -3.131], [-4.174, 0.0, -3.131], [0.0, 0.0, -3.131], [-10.436, 1.476, -3.131], [-6.262, 1.476, -3.131], [-2.087, 1.476, -3.131], [-6.262, 2.952, -1.044], [-2.087, 2.952, -1.044], [-10.436, 2.952, -1.044], [-8.349, 4.428, -1.044], [-4.174, 4.428, -1.044], [0.0, 4.428, -1.044], [-4.174, 0.0, 1.044], [0.0, 0.0, 1.044], [-8.349, 0.0, 1.044], [-6.262, 1.476, 1.044], [-2.087, 1.476, 1.044], [-10.436, 1.476, 1.044], [-2.087, 2.952, 3.131], [-10.436, 2.952, 3.131], [-6.262, 2.952, 3.131], [-4.174, 4.428, 3.131], [0.0, 4.428, 3.131], [-8.349, 4.428, 3.131], [0.0, 0.0, 5.218], [-8.349, 0.0, 5.218], [-4.174, 0.0, 5.218], [-2.087, 1.476, 5.218], [-10.436, 1.476, 5.218], [-6.262, 1.476, 5.218], [-6.266, 3.007, 7.228], [-8.394, 4.393, 7.259], [-4.136, 4.395, 7.262], [-10.483, 2.913, 7.357], [-2.052, 2.912, 7.359], [-0.004, 4.454, 7.374], [-6.267, 1.49, 9.231], [-4.19, 0.011, 9.28], [-8.345, 5.907, 9.281], [-0.011, 5.88, 9.524], [-10.437, 1.475, 9.531], [-2.1, 1.483, 9.54], [-6.26, 2.844, 11.404], [-8.267, 4.487, 11.403], [-4.267, 4.511, 11.409], [-0.007, 4.262, 11.576], [-10.308, 2.964, 11.672], [-2.238, 2.976, 11.684], [-7.757, 0.592, 12.903], [-4.751, 0.613, 12.928], [-0.044, 5.288, 13.93], [-9.66, 2.184, 14.178], [-2.909, 2.262, 14.2], [-6.289, 5.112, 14.932], [-6.292, 2.218, 15.596], [-9.48, 5.165, 15.611], [-3.098, 5.176, 15.653], [-0.034, 2.274, 15.674], [-8.079, 3.539, 15.674], [-4.542, 0.86, 15.733], [-8.047, 0.853, 15.735], [-4.518, 3.573, 15.759], [-1.631, 0.858, 15.815], [-10.94, 0.824, 15.818], [-10.914, 3.629, 15.833], [-1.673, 3.64, 15.884], [-6.229, 5.252, 17.486], [-6.34, 2.149, 17.6], [-12.524, 5.194, 17.612], [-9.415, 2.235, 17.65], [-3.148, 2.22, 17.68], [-9.483, 5.144, 17.684], [-3.249, 5.17, 17.722], [-0.078, 2.163, 17.733], [-4.804, 3.677, 17.788], [-7.878, 0.685, 17.814], [-1.632, 0.695, 17.865], [-11.029, 3.664, 17.859], [-9.435, 2.213, 19.727], [-6.326, 5.152, 19.611], [-3.195, 2.204, 19.762], [-0.045, 5.163, 19.691], [-4.777, 0.684, 19.673], [-1.59, 3.683, 19.751], [-10.997, 0.707, 19.726], [-7.831, 3.68, 19.753], [-7.987, 0.634, 19.885], [-4.865, 3.585, 19.867], [-1.729, 0.639, 19.925], [-11.113, 3.587, 19.919], [-6.363, 2.165, 21.555], [-3.261, 5.103, 21.559], [-0.102, 2.159, 21.575], [-9.491, 5.112, 21.553], [-9.615, 2.086, 21.766], [-6.479, 5.02, 21.698], [-3.362, 2.093, 21.812], [-0.236, 5.036, 21.744], [-8.037, 3.541, 21.804], [-4.917, 0.586, 21.767], [-1.78, 3.543, 21.799], [-11.168, 0.584, 21.794], [-0.186, 2.107, 23.658], [-9.578, 5.055, 23.636], [-6.471, 2.098, 23.649], [-3.33, 5.053, 23.651], [-7.995, 0.622, 23.74], [-4.865, 3.556, 23.635], [-1.731, 0.628, 23.676], [-11.093, 3.571, 23.693], [-11.228, 0.552, 23.885], [-8.132, 3.475, 23.89], [-4.989, 0.548, 23.871], [-1.864, 3.485, 23.876], [-9.642, 2.042, 25.578], [-6.509, 5.009, 25.56], [-3.388, 2.05, 25.505], [-0.236, 5.013, 25.532], [-0.342, 1.981, 25.725], [-9.734, 4.959, 25.711], [-6.644, 1.969, 25.732], [-3.474, 4.965, 25.727], [-11.325, 3.423, 25.718], [-8.206, 0.463, 25.797], [-5.08, 3.416, 25.671], [-1.933, 0.474, 25.723]]}, "structure_relaxed_in_r2scan": {"lattice_angstrom": [[0.0, 5.904, 0.0], [-12.523, 0.0, 0.0], [-5.897, 1.579, 43.172]], "species": ["N", "N", "N", "N", "Mo", "Mo", "Mo", "Mo", "Mo", "Mo", "Mo", "Mo", "Mo", "Mo", "Mo", "Mo", "Mo", "Mo", "Mo", "N", "Mo", "N", "N", "N", "P", "P", "P", "In", "In", "P", "In", "In", "P", "P", "In", "P", "In", "P", "In", "P", "In", "In", "In", "In", "P", "P", "P", "In", "In", "In", "P", "P", "P", "In", "In", "In", "P", "P", "P", "In", "In", "In", "P", "P", "P", "In", "In", "In", "P", "P", "P", "In", "In", "In", "P", "P", "P", "In", "P", "P", "In", "In", "P", "P", "In", "In", "In", "P", "P", "In", "P", "P", "P", "In", "In", "In", "In", "In", "P", "P", "P", "N", "N", "N", "N", "Mo", "Mo", "Mo", "Mo", "Mo", "Mo", "Mo", "Mo", "Mo", "Mo", "Mo", "Mo", "Mo", "Mo", "Mo", "Mo", "N", "N", "N", "N", "N", "N", "N", "N", "Mo", "Mo", "Mo", "Mo", "Mo", "Mo", "Mo", "Mo", "Mo", "Mo", "Mo", "Mo", "Mo", "Mo", "Mo", "Mo", "N", "N", "N", "N", "N", "N", "N", "N", "Mo", "Mo", "Mo", "Mo", "Mo", "Mo", "Mo", "Mo", "Mo", "Mo", "Mo", "Mo", "Mo", "Mo", "Mo", "Mo", "N", "N", "N", "N"], "cartesian_positions_angstrom": [[-9.828, 0.705, -15.645], [-6.717, 3.674, -15.62], [-0.466, 3.689, -15.551], [-3.57, 0.679, -15.524], [-11.384, 5.154, -15.5], [-8.296, 2.193, -15.627], [-5.128, 5.113, -15.458], [-11.312, 2.21, -15.449], [-5.154, 2.213, -15.398], [-8.292, 5.123, -15.422], [-2.042, 2.196, -15.447], [-2.021, 5.125, -15.252], [-9.86, 3.62, -13.65], [-6.736, 0.752, -13.634], [-6.623, 3.646, -13.582], [-9.914, 0.724, -13.588], [-0.254, 3.544, -13.536], [-0.266, 0.868, -13.545], [-3.816, 0.801, -13.486], [-8.292, 2.204, -13.586], [-3.777, 3.491, -13.476], [-11.386, 5.13, -13.43], [-2.037, 2.162, -13.412], [-5.164, 5.114, -13.385], [-2.006, 5.097, -12.666], [-11.217, 2.159, -11.985], [-5.454, 2.104, -11.966], [-8.245, 5.279, -11.634], [-1.05, 0.777, -10.668], [-4.074, 4.608, -9.603], [-10.599, 3.038, -9.49], [-5.99, 2.98, -9.418], [-8.306, 4.241, -9.362], [-0.091, 4.617, -9.379], [-2.125, 3.029, -9.274], [-10.443, 1.515, -7.381], [-4.154, 5.817, -7.373], [-6.229, 1.448, -7.359], [-8.347, 5.9, -7.358], [-2.119, 1.477, -7.219], [-0.01, 0.051, -7.232], [-10.436, 2.952, -5.218], [-6.262, 2.952, -5.218], [-2.087, 2.952, -5.218], [0.0, 4.428, -5.218], [-8.349, 4.428, -5.218], [-4.174, 4.428, -5.218], [-8.349, 0.0, -3.131], [-4.174, 0.0, -3.131], [0.0, 0.0, -3.131], [-10.436, 1.476, -3.131], [-6.262, 1.476, -3.131], [-2.087, 1.476, -3.131], [-6.262, 2.952, -1.044], [-2.087, 2.952, -1.044], [-10.436, 2.952, -1.044], [-8.349, 4.428, -1.044], [-4.174, 4.428, -1.044], [0.0, 4.428, -1.044], [-4.174, 0.0, 1.044], [0.0, 0.0, 1.044], [-8.349, 0.0, 1.044], [-6.262, 1.476, 1.044], [-2.087, 1.476, 1.044], [-10.436, 1.476, 1.044], [-2.087, 2.952, 3.131], [-10.436, 2.952, 3.131], [-6.262, 2.952, 3.131], [-4.174, 4.428, 3.131], [0.0, 4.428, 3.131], [-8.349, 4.428, 3.131], [0.0, 0.0, 5.218], [-8.349, 0.0, 5.218], [-4.174, 0.0, 5.218], [-2.087, 1.476, 5.218], [-10.436, 1.476, 5.218], [-6.262, 1.476, 5.218], [-6.268, 3.002, 7.238], [-8.397, 4.396, 7.258], [-4.14, 4.396, 7.261], [-10.481, 2.909, 7.36], [-2.057, 2.908, 7.361], [-0.008, 4.448, 7.364], [-6.274, 1.51, 9.255], [-4.214, 0.006, 9.284], [-8.337, 5.911, 9.28], [-0.015, 5.873, 9.505], [-10.438, 1.469, 9.528], [-2.114, 1.469, 9.532], [-6.29, 2.847, 11.454], [-8.293, 4.492, 11.398], [-4.274, 4.483, 11.402], [-0.024, 4.31, 11.581], [-10.342, 2.966, 11.666], [-2.229, 2.956, 11.677], [-7.79, 0.567, 12.906], [-4.723, 0.553, 12.94], [-0.058, 5.318, 13.911], [-9.72, 2.293, 14.194], [-2.897, 2.352, 14.232], [-6.305, 5.171, 14.839], [-6.337, 2.28, 15.666], [-9.455, 5.268, 15.6], [-3.157, 5.277, 15.647], [-0.049, 2.344, 15.852], [-8.075, 3.656, 15.759], [-4.55, 0.992, 15.72], [-8.166, 0.987, 15.696], [-4.513, 3.68, 15.792], [-1.677, 0.856, 15.828], [-11.039, 0.914, 15.855], [-10.926, 3.802, 15.84], [-1.58, 3.779, 15.901], [-6.262, 5.244, 17.46], [-6.356, 2.284, 17.702], [-12.545, 5.279, 17.659], [-9.455, 2.349, 17.666], [-3.089, 2.337, 17.685], [-9.447, 5.274, 17.686], [-3.196, 5.301, 17.723], [-0.059, 2.304, 17.891], [-4.762, 3.81, 17.802], [-7.858, 0.796, 17.776], [-1.61, 0.831, 17.883], [-11.012, 3.811, 17.872], [-9.44, 2.318, 19.745], [-6.332, 5.257, 19.6], [-3.214, 2.304, 19.743], [-0.056, 5.26, 19.759], [-4.816, 0.828, 19.626], [-1.582, 3.767, 19.675], [-11.024, 0.852, 19.644], [-7.818, 3.774, 19.655], [-7.889, 0.844, 19.874], [-4.82, 3.735, 19.878], [-1.626, 0.829, 19.953], [-11.074, 3.748, 19.935], [-6.335, 2.301, 21.582], [-3.234, 5.246, 21.592], [-0.042, 2.302, 21.597], [-9.434, 5.272, 21.596], [-9.457, 2.295, 21.822], [-6.344, 5.253, 21.732], [-3.232, 2.315, 21.81], [-0.066, 5.243, 21.854], [-7.902, 3.779, 21.752], [-4.792, 0.819, 21.727], [-1.644, 3.777, 21.754], [-11.023, 0.817, 21.735], [-0.076, 2.289, 23.679], [-9.456, 5.247, 23.676], [-6.349, 2.291, 23.671], [-3.225, 5.253, 23.667], [-7.914, 0.825, 23.666], [-4.778, 3.768, 23.588], [-1.656, 0.826, 23.564], [-11.011, 3.76, 23.621], [-11.008, 0.832, 23.822], [-7.93, 3.753, 23.837], [-4.81, 0.802, 23.815], [-1.657, 3.76, 23.822], [-9.447, 2.32, 25.544], [-6.363, 5.212, 25.538], [-3.208, 2.293, 25.465], [-0.114, 5.223, 25.478], [-0.092, 2.305, 25.768], [-9.419, 5.246, 25.764], [-6.399, 2.29, 25.771], [-3.189, 5.238, 25.75], [-11.027, 3.775, 25.698], [-7.918, 0.815, 25.785], [-4.795, 3.759, 25.66], [-1.652, 0.811, 25.655]]}}, {"contact_face": "(110)", "contact_strains_percent": [5.4, -1.9], "area_angstrom2": 49.3, "formula": "In24Mo41N19P26", "electron_barrier_eV": -0.03, "hole_barrier_eV": 1.37, "interface_energy_J_per_m2": 1.33, "rough_electron_barriers_at_the_semiconductors_upper_and_lower_faces_from_the_field_in_its_middle_eV": [0.15, -0.22], "k_mesh": [4, 4, 1], "largest_force_eV_per_angstrom": 0.116, "relaxation_settled": true, "thickest_mixed_layer_angstrom": 0.0, "contact_atoms": 60, "contact_atoms_over_3.6_angstrom_from_the_semiconductors": 39, "structure_from_the_learned_potential": {"lattice_angstrom": [[0.0, 5.904, 0.0], [-8.349, 0.0, 0.0], [-0.168, 2.231, 40.703]], "species": ["N", "Mo", "Mo", "Mo", "N", "Mo", "Mo", "Mo", "Mo", "N", "N", "Mo", "Mo", "Mo", "Mo", "Mo", "N", "P", "P", "P", "P", "In", "In", "P", "In", "In", "P", "In", "In", "P", "P", "In", "In", "P", "P", "In", "In", "P", "P", "In", "In", "P", "P", "In", "In", "P", "P", "In", "In", "P", "P", "In", "In", "P", "P", "P", "P", "In", "In", "In", "In", "P", "P", "P", "P", "In", "In", "Mo", "Mo", "Mo", "Mo", "Mo", "N", "N", "N", "N", "Mo", "Mo", "Mo", "Mo", "Mo", "Mo", "N", "N", "Mo", "Mo", "N", "N", "Mo", "Mo", "Mo", "Mo", "N", "N", "Mo", "Mo", "Mo", "Mo", "N", "N", "Mo", "Mo", "Mo", "Mo", "N", "N", "Mo", "Mo", "Mo", "Mo"], "cartesian_positions_angstrom": [[-2.05, 2.903, -14.664], [-0.066, 5.853, -14.599], [-4.187, 2.896, -14.589], [-4.162, 5.909, -14.577], [-6.282, 5.854, -14.58], [-8.243, 2.96, -14.561], [-2.033, 1.435, -13.213], [-1.852, 4.43, -13.195], [-6.016, 1.531, -13.125], [-3.981, 4.387, -13.079], [-8.242, 1.454, -13.071], [-6.147, 4.302, -13.05], [-4.087, 2.848, -11.729], [-0.191, 3.025, -11.688], [-3.943, 5.89, -11.674], [-0.214, 5.798, -11.665], [-6.288, 2.884, -11.606], [-6.23, 0.054, -11.157], [-2.084, 1.283, -10.823], [-4.096, 4.514, -9.563], [-0.024, 4.536, -9.529], [-6.246, 3.088, -9.336], [-2.066, 3.144, -9.037], [-6.252, 1.49, -7.362], [-4.197, 5.874, -7.337], [-8.326, 5.906, -7.305], [-2.09, 1.414, -7.218], [-2.087, 2.952, -5.218], [-6.262, 2.952, -5.218], [-4.174, 4.428, -5.218], [0.0, 4.428, -5.218], [0.0, 0.0, -3.131], [-4.174, 0.0, -3.131], [-2.087, 1.476, -3.131], [-6.262, 1.476, -3.131], [-6.262, 2.952, -1.044], [-2.087, 2.952, -1.044], [0.0, 4.428, -1.044], [-4.174, 4.428, -1.044], [-4.174, 0.0, 1.044], [0.0, 0.0, 1.044], [-6.262, 1.476, 1.044], [-2.087, 1.476, 1.044], [-2.087, 2.952, 3.131], [-6.262, 2.952, 3.131], [-4.174, 4.428, 3.131], [0.0, 4.428, 3.131], [0.0, 0.0, 5.218], [-4.174, 0.0, 5.218], [-2.087, 1.476, 5.218], [-6.262, 1.476, 5.218], [-2.101, 2.958, 7.286], [-6.262, 2.956, 7.287], [-0.005, 4.419, 7.313], [-4.181, 4.437, 7.319], [-6.284, 1.46, 9.371], [-2.089, 1.463, 9.371], [-0.015, 5.905, 9.389], [-4.186, 5.912, 9.412], [-6.343, 2.999, 11.374], [-2.041, 2.979, 11.395], [-4.189, 4.372, 11.472], [-0.019, 4.541, 11.538], [-6.511, 1.962, 13.722], [-1.886, 1.939, 13.759], [-8.342, 5.618, 13.926], [-4.123, 4.754, 14.042], [-4.231, 1.888, 14.382], [-1.96, 3.451, 15.662], [-6.301, 3.407, 15.692], [-2.093, 0.429, 15.697], [-6.263, 0.582, 15.744], [-8.33, 3.471, 15.746], [-4.156, 0.639, 15.894], [-2.232, 2.062, 17.138], [-6.417, 4.998, 17.179], [-4.424, 2.14, 17.214], [-0.196, 4.952, 17.203], [-0.085, 2.029, 17.206], [-4.3, 5.066, 17.293], [-2.062, 0.58, 18.631], [-6.253, 3.53, 18.653], [-8.291, 0.582, 18.709], [-4.112, 3.575, 18.732], [-6.18, 0.628, 18.674], [-1.976, 3.547, 18.668], [-2.268, 5.055, 20.139], [-6.439, 2.101, 20.177], [-0.158, 5.028, 20.133], [-4.327, 2.118, 20.192], [-4.396, 5.079, 20.154], [-0.217, 2.12, 20.12], [-8.287, 3.589, 21.64], [-4.103, 0.652, 21.656], [-1.976, 0.634, 21.638], [-6.16, 3.598, 21.663], [-6.214, 0.656, 21.667], [-2.054, 3.601, 21.626], [-2.266, 2.142, 23.099], [-6.432, 5.097, 23.143], [-0.145, 2.14, 23.125], [-4.322, 5.107, 23.134], [-4.388, 2.161, 23.124], [-0.205, 5.098, 23.117], [-8.272, 0.701, 24.608], [-4.106, 3.646, 24.614], [-1.965, 3.643, 24.571], [-6.164, 0.683, 24.655], [-6.225, 3.65, 24.657], [-2.025, 0.686, 24.574]]}, "structure_relaxed_in_r2scan": {"lattice_angstrom": [[0.0, 5.904, 0.0], [-8.349, 0.0, 0.0], [-0.093, 2.012, 40.748]], "species": ["N", "Mo", "Mo", "Mo", "N", "Mo", "Mo", "Mo", "Mo", "N", "N", "Mo", "Mo", "Mo", "Mo", "Mo", "N", "P", "P", "P", "P", "In", "In", "P", "In", "In", "P", "In", "In", "P", "P", "In", "In", "P", "P", "In", "In", "P", "P", "In", "In", "P", "P", "In", "In", "P", "P", "In", "In", "P", "P", "In", "In", "P", "P", "P", "P", "In", "In", "In", "In", "P", "P", "P", "P", "In", "In", "Mo", "Mo", "Mo", "Mo", "Mo", "N", "N", "N", "N", "Mo", "Mo", "Mo", "Mo", "Mo", "Mo", "N", "N", "Mo", "Mo", "N", "N", "Mo", "Mo", "Mo", "Mo", "N", "N", "Mo", "Mo", "Mo", "Mo", "N", "N", "Mo", "Mo", "Mo", "Mo", "N", "N", "Mo", "Mo", "Mo", "Mo"], "cartesian_positions_angstrom": [[-2.11, 3.097, -14.678], [-0.083, 6.009, -14.606], [-4.226, 3.068, -14.609], [-4.163, 6.063, -14.606], [-6.297, 6.024, -14.628], [-8.261, 3.106, -14.573], [-2.04, 1.597, -13.21], [-1.895, 4.565, -13.178], [-6.041, 1.676, -13.18], [-4.027, 4.533, -13.11], [-8.278, 1.593, -13.105], [-6.237, 4.464, -13.086], [-4.033, 2.995, -11.703], [-0.194, 3.086, -11.671], [-3.951, 5.978, -11.646], [-0.273, 5.961, -11.644], [-6.32, 3.038, -11.704], [-6.26, 0.274, -11.189], [-2.138, 1.416, -10.828], [-4.104, 4.591, -9.586], [0.087, 4.609, -9.568], [-6.19, 2.96, -9.463], [-2.018, 3.275, -9.032], [-6.266, 1.512, -7.352], [-4.214, 5.896, -7.338], [-8.334, 5.916, -7.316], [-2.098, 1.452, -7.256], [-2.087, 2.952, -5.218], [-6.262, 2.952, -5.218], [-4.174, 4.428, -5.218], [0.0, 4.428, -5.218], [0.0, 0.0, -3.131], [-4.174, 0.0, -3.131], [-2.087, 1.476, -3.131], [-6.262, 1.476, -3.131], [-6.262, 2.952, -1.044], [-2.087, 2.952, -1.044], [0.0, 4.428, -1.044], [-4.174, 4.428, -1.044], [-4.174, 0.0, 1.044], [0.0, 0.0, 1.044], [-6.262, 1.476, 1.044], [-2.087, 1.476, 1.044], [-2.087, 2.952, 3.131], [-6.262, 2.952, 3.131], [-4.174, 4.428, 3.131], [0.0, 4.428, 3.131], [0.0, 0.0, 5.218], [-4.174, 0.0, 5.218], [-2.087, 1.476, 5.218], [-6.262, 1.476, 5.218], [-2.106, 2.956, 7.303], [-6.25, 2.956, 7.3], [-0.002, 4.406, 7.304], [-4.179, 4.449, 7.33], [-6.273, 1.457, 9.365], [-2.082, 1.474, 9.382], [-0.008, 5.914, 9.377], [-4.172, 5.909, 9.458], [-6.358, 2.99, 11.373], [-2.025, 2.99, 11.411], [-4.192, 4.349, 11.486], [-0.008, 4.554, 11.515], [-6.484, 2.061, 13.757], [-1.806, 2.012, 13.8], [-8.263, 5.427, 13.992], [-4.154, 4.87, 14.037], [-4.153, 1.955, 14.363], [-1.985, 3.593, 15.705], [-6.306, 3.511, 15.701], [-2.057, 0.446, 15.688], [-6.159, 0.621, 15.686], [-8.326, 3.558, 15.805], [-4.093, 0.743, 15.914], [-2.15, 2.112, 17.176], [-6.302, 5.08, 17.185], [-4.369, 2.191, 17.22], [-0.069, 5.007, 17.26], [0.022, 2.132, 17.251], [-4.165, 5.104, 17.299], [-2.058, 0.61, 18.619], [-6.265, 3.556, 18.652], [-8.276, 0.647, 18.769], [-4.088, 3.626, 18.752], [-6.152, 0.678, 18.668], [-1.937, 3.598, 18.677], [-2.222, 5.087, 20.172], [-6.367, 2.125, 20.2], [-0.082, 5.034, 20.152], [-4.225, 2.118, 20.174], [-4.376, 5.115, 20.17], [-0.149, 2.164, 20.139], [-8.222, 3.609, 21.691], [-4.02, 0.67, 21.669], [-1.883, 0.666, 21.662], [-6.075, 3.599, 21.688], [-6.169, 0.646, 21.675], [-2.022, 3.621, 21.64], [-2.2, 2.135, 23.135], [-6.354, 5.085, 23.166], [-0.04, 2.131, 23.166], [-4.199, 5.097, 23.157], [-4.346, 2.138, 23.146], [-0.162, 5.092, 23.15], [-8.211, 0.659, 24.648], [-4.052, 3.602, 24.633], [-1.912, 3.62, 24.593], [-6.095, 0.657, 24.672], [-6.202, 3.62, 24.681], [-2.007, 0.642, 24.608]]}}], "notes_on_the_results": {"notes": ["in cell 2 the two interfaces together are rich in the semiconductor's anions, as the search could choose among a face's endings and add atoms; a real contact with fewer to draw on could have another barrier", "at electron barriers under 0.09 eV the Fermi level is inside r²SCAN's own conduction band, whose electrons may hold the barrier up", "the search could add or remove atoms at the chemical potentials given, as if from a reservoir, and the interface energy includes what that gained; had the two crystals been their only source, with pure elements left over, the same cells would give 1.33 J/m², or less if those elements reacted in turn", "the learned potential has this contact's own cell up to 4% from r²SCAN's, so its choice of cells, and the strain energy that the interface energy rests on, are less sure"]}, "run_times": ["structure search with the learned potential PET-MAD, 2 runs (110 to 173 atoms): 451 to 618 s each on 16 vCPUs (Intel Xeon).", "r²SCAN relaxation in our DFT code, 2 runs (110 to 173 atoms): 214 to 472 s each on 16 vCPUs (AMD EPYC).", "r²SCAN single point in our DFT code (173 atoms): 576 s on 16 vCPUs (AMD EPYC).", "r²SCAN single point in our DFT code (110 atoms): 88 s on 16 vCPUs (AMD EPYC)."]}